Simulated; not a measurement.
{"formula": "Zn2SiTe4", "space_group": "P-42m", "property": "refractive index and optical absorption", "method": {"name": "r²SCAN+rVV10 by independent particles, moved to HSE06's gap, without excitons, local fields, phonons or spin–orbit coupling", "program": "dft"}, "caution": "Some of these results are doubtful; see the notes after them.", "structure": {"cell": {"a": 6.43, "c": 5.267}, "sites": [["Zn", "2e", 0.5, 0, 0], ["Si", "1a", 0, 0, 0], ["Te", "4n", 0.2324, 0.2324, 0.2662]], "relaxed_in": "r²SCAN+rVV10", "starting_structure": "a calculated one from the Alexandria database"}, "values": {"refractive_index_at_589_nm": null, "onset_of_direct_absorption_at_1_per_μm_eV": null}, "ground_state": {"method": "r²SCAN+rVV10", "program": "dft", "energy_above_hull_meV_per_atom": 123, "magnetic_order": "none"}, "notes_on_the_results": {"notes": ["The unshifted direct gap is under 0.15 eV. The dipoles grow as one over that gap, and a shift doesn't shrink them, so the absorption near the edge can be far too high. So none of the figures in these notes is given as a value.", "Optical spectrum by independent particles, in the DFT code with r²SCAN+rVV10, without excitons, local fields, phonons or spin–orbit coupling. Every transition is moved up by 0.45 eV, which makes the least direct gap 0.53 eV, as in HSE06. That is also its band gap.", "The transition across r²SCAN+rVV10's least direct gap, at Γ, is weak: its Kane energy 2|p|²/m is 0.24 eV, as a mean over polarisations (0.00 across c and 0.71 along c). The first one at that point whose mean Kane energy is 1 eV or more lies 2.15 eV higher.", "Averaged over polarisations, absorption reaches 1 per μm (10⁴ cm⁻¹) at 0.53 eV, which is at the band gap of 0.53 eV, and 10 per μm at 2.61 eV. At 589 nm (2.10 eV) it is 2.3 per μm.", "Some polarisation reaches 1 per μm at 0.53 eV, and at 1.96 eV all of them do, a spread of 1.43 eV. By axis, it is first reached at 1.96 eV across c and 0.53 eV along c.", "Up to 8 eV, the mean ε₂, smoothed by 0.1 eV, has peaks of 1.2 at 0.6 eV and 13 at 5.9 eV.", "With the ions held, the mean permittivity is 8.40 in the static limit, for a long-wave index of 2.90 and a birefringence of 0.078. At 589 nm the mean refractive index is 3.13 (3.19 across c and 2.99 along c), with a birefringence of 0.198. That photon's energy lies above the direct gap, so the index there is the real part of a complex one, and can change fast with the wavelength. The mean index rises by 0.3016 from 656 to 486 nm, for an Abbe number of 7.1, which doesn't count, since the crystal absorbs at or near those wavelengths.", "Sunlight (AM1.5G) offers 65.9 mA/cm² above the band gap of 0.53 eV, of which a film 500 nm thick on a mirror, with no reflection at its front, absorbs 49.5. With only the radiative loss of a perfect absorber with that gap, the film's efficiency would be 11.8%.", "The shift exceeds the gap that it corrects, so the strength of the absorption near the edge is uncertain. Local fields would lower the index and the absorption most for light polarised perpendicular to its layers. If p, d or f levels of Te form a band edge, spin–orbit coupling mixes them, which can brighten a weak or forbidden transition, though not one that parity forbids, and can shrink the spread between polarisations.", "The remaining notes are on the crystal's structure and ground state.", "In r²SCAN+rVV10, a gap as narrow as this crystal's is often half the real one, or less."], "on_the_method": {"known_error": "Our tests don't cover a spectrum that fails its checks."}}, "run_times": {"this_property": ["HSE06 single point with band energies, 2 runs (7 atoms, 5×5×5 k-mesh): 16 s (bands at 3 k-points) and 28 s (bands at 5 k-points) on 16 vCPUs (AMD EPYC).", "r²SCAN+rVV10 single point with independent-particle optics (7 atoms, 256 k-points, 85 bands, k·p interpolation between the k-points): 44 s on 4 vCPUs (AMD EPYC).", "r²SCAN+rVV10 single point with independent-particle optics (7 atoms, 256 k-points, 1 k-point for the optics, 10 empty bands): 21 s on 4 vCPUs (AMD EPYC).", "Together these used 16 vCPU-minutes."]}}